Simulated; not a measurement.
{"formula": "WFe4Ni", "space_group": "F-43m", "property": "Bader charges", "method": {"name": "r²SCAN, with Bader's analysis of the density", "program": "our DFT code", "known_error": "In our tests on over 100 crystals, our DFT code's and VASP's mean charges of an element differed by 0.01 e in the median, and by about 0.3 e at most, in perchlorates, where our DFT code's match a calculation with all the electrons."}, "notes": ["A Bader charge is not an oxidation state: in a salt it's usually smaller, and in an alloy it also counts how the atoms share the space.", "Our own script averages the atoms' charges, and gives any maximum of the density on a bond between two like atoms of a non-metal or metalloid to those atoms.", "Electrons between the atoms, as in an electride, count as an atom's unless the density has a maximum there.", "The values leave out spin–orbit coupling.", "The remaining notes are on the crystal's structure and ground state.", "r²SCAN puts the magnetic metals Cr, Fe and Co too low in energy beside many of their compounds, so one that has been made can seem unstable, most of all where that element is among its competing phases.", "The magnetic orders were compared without spin–orbit coupling, which is strong on W, and can change which is lowest.", "r²SCAN can give a metal moments that are too large, or that the real one lacks, and can choose the wrong order."], "values": {"mean_charges_e": {"W": 0.48, "Fe": -0.08, "Ni": -0.17}, "mean_basin_volumes_Å3": {"W": 15.8, "Fe": 10.9, "Ni": 12.2}}, "structure": {"cell": {"a": 6.592}, "sites": [["W", "4a", 0, 0, 0], ["Fe", "16e", 0.6251, 0.6251, 0.6251], ["Ni", "4c", 0.25, 0.25, 0.25]], "relaxed_in": "r²SCAN", "starting_structure": "a calculated one from the Alexandria database"}, "ground_state": {"method": "r²SCAN", "program": "our DFT code", "energy_above_hull_meV_per_atom": 248, "magnetic_order": "ferrimagnetic"}, "run_times": {"this_property": ["Our DFT code, r²SCAN single point with Bader charges (6 atoms, 11×11×11 k-mesh, spin-polarised): 47 s on 4 vCPUs (AMD EPYC)."]}}